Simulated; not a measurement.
{"formula": "Ag3PO4", "space_group": "P-43n", "property": "core-level binding energy in X-ray photoemission", "of": {"line": "O 1s"}, "method": {"name": "HSE06 without the valence electrons' spin–orbit coupling, with a core electron taken out of one atom in a supercell of 32 atoms, and the valence electrons relaxed (ΔSCF)", "program": "dft", "known_error": "In our tests without moments, this calculation in HSE06 missed 25 measured lines of B to Ti by 0.45 eV on average, mostly on the low side."}, "notes": ["The hole leaves the supercell charged. The DFT code adds 0.67 eV for its periodic images, with the electrons' permittivity of 4.1 that it gives in r²SCAN.", "Counted from the valence band's top, an energy tells as much of that top as of the atom's charge, and a spectrum that is counted from the Fermi level would lie higher.", "The energies are the calculation's own, with no measured line to set their scale. In the supercell, the DFT code's search for a lower state of the electrons was off. Satellites, vibrations and surfaces are left out.", "The remaining notes are on the crystal's structure and ground state.", "A real form can lie above another if it is made at high pressure or temperature. DFT can also misrank two forms, as r²SCAN puts rutile above anatase, and hcp Co above bcc.", "r²SCAN puts Cu's and Ag's filled d levels too high, so such a compound's gap is typically 0.8 to 1.5 eV too narrow, and can close."], "caution": "The crystal's structure or ground state is in some doubt; see the notes after the results.", "structure": {"cell": {"a": 6.019}, "sites": [["Ag", "6c", 0.25, 0.5, 0], ["P", "2a", 0, 0, 0], ["O", "8e", 0.1488, 0.1488, 0.1488]], "relaxed_in": "r²SCAN", "starting_structure": "a measured one from the Crystallography Open Database"}, "values": {"binding_energy_from_the_valence_band_top_eV": 528.51, "counted_from": "the valence band's top"}, "ground_state": {"method": "r²SCAN", "program": "dft", "energy_above_hull_meV_per_atom": 12, "magnetic_order": "none"}, "notes_on_the_results": {"notes": ["The same calculation in plain r²SCAN gives 530.04 eV. Part of that difference is the core's own, and alike in all of the element's crystals.", "The remaining notes are on the crystal's structure and ground state.", "The crystal lies 12 meV per atom above another structure of this formula, one built by analogy with a form of Ag₃VO₄, in space group C2/c."]}, "run_times": {"this_property": ["HSE06 single point (16 atoms, 32 k-points): 17 s on 16 vCPUs (AMD EPYC).", "r²SCAN DFPT permittivity and Born charges with their ground state (16 atoms, 128 k-points, 128-point k-mesh for the field's response in a reduced basis): 66 s on 16 vCPUs (AMD EPYC).", "pydefect, image-charge correction: 2 s on 4 vCPUs (AMD EPYC).", "HSE06 ΔSCF core-level binding energy from a ground state and a spin-polarised core-hole run (32 atoms, 16 k-points): 4.0 min on 16 vCPUs (AMD EPYC).", "r²SCAN single point (16 atoms, 32 k-points): 3 s on 4 vCPUs (AMD EPYC).", "r²SCAN ΔSCF core-level binding energy from a ground state and a spin-polarised core-hole run (32 atoms, 16 k-points): 12 s on 16 vCPUs (AMD EPYC).", "Together these used 89 vCPU-minutes."]}}